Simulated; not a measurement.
{"formula": "MgCd2Se3", "space_group": "Imm2", "property": "surface energy and band edges", "of": {"face": "(1 0 0)", "termination": "MgCd2Se3, with MgCd2Se3 at 2.14 Å beneath it as cut"}, "method": {"name": "r²SCAN+rVV10 on a slab, with HSE06 for the band edges that are marked so", "program": "dft", "known_error": "In our tests on ten faces, ionisation energies were on average 0.4 eV off in HSE06 and 0.8 in r²SCAN, and up to 1.1 and 1.7 too low (MgO), and seven faces' affinities 0.3 and 0.4 eV off on average, and up to 0.9 and 1.2; the surface energy is untested."}, "notes": ["The cut breaks 5.2 Cd–Se (2.64 Å) and 2.6 Mg–Se (2.57 Å) bonds per nm², for the two new faces together.", "The slab is bare and stoichiometric. A learned potential (PET-OMat) chose its cut and starting positions, from which r²SCAN+rVV10 relaxed it, with its middle held. A reconstruction may have been missed.", "The remaining notes are on the crystal's structure and ground state.", "The gap in r²SCAN+rVV10 is typically 20 to 30% too narrow, by our tests."], "values": {"surface_energy_J_per_m2": 0.53, "ionisation_energy_eV": 6.2, "electron_affinity_eV": 4.51, "ionisation_energy_hse06_eV": 6.49, "electron_affinity_hse06_eV": 4.32, "gap_at_face_eV": 1.69, "tensile_surface_stress_averaged_over_directions_N_per_m": 0.2, "outer_atoms_move_out_from_slab_middle_A": {"Mg": -0.45, "Cd": -0.51, "Se": 0.19}}, "structure": {"cell": {"a": 4.279, "b": 12.809, "c": 6.035}, "sites": [["Mg", "2a", 0, 0, 0], ["Cd", "4d", 0, 0.3343, 0.9967], ["Se", "2b", 0, 0.5, 0.7349], ["Se", "4d", 0, 0.1628, 0.7537]], "relaxed_in": "r²SCAN+rVV10", "starting_structure": "a calculated one from the Alexandria database", "slab": {"atoms": 48, "thickness_A": 17.1, "surface_cell": {"a": 6.03, "b": 12.81, "gamma": 90.0}}}, "ground_state": {"method": "r²SCAN+rVV10", "program": "dft", "energy_above_hull_meV_per_atom": 9, "magnetic_order": "none"}, "run_times": {"this_property": ["The learned potential PET-OMat, first guess at the structure, which DFT may not use (6 atoms): 6 s on 4 vCPUs (AMD EPYC).", "The learned potential PET-OMat, screening and relaxations of candidate slabs, 3 runs (at most 128 atoms): from 25 s (1 face) to 4.8 min (14 faces) on 16 vCPUs, summing to 6.0 min.", "r²SCAN+rVV10 relaxation in a fixed cell, 4 runs (cell with vacuum): from 33 s (12 atoms, 12 k-points, 4 steps) to 1.9 min (30 atoms, 6 k-points, 4 steps) on 4 vCPUs (Intel Xeon), summing to 5.7 min.", "r²SCAN+rVV10 relaxation in a fixed cell, 2 runs (48 atoms, 6 k-points, cell with vacuum, 4 steps): 50 to 69 s each on 16 vCPUs (AMD EPYC).", "r²SCAN+rVV10 single point, 10 runs: from 5 s (6 atoms, 96 k-points) to 1.9 min (30 atoms, 6 k-points, cell with vacuum) on 4 vCPUs, summing to 5.9 min.", "r²SCAN+rVV10 single point, 3 runs (cell with vacuum): from 20 s (30 atoms, 4 k-points) to 62 s (48 atoms, 6 k-points) on 16 vCPUs (AMD EPYC), summing to 2.1 min.", "r²SCAN+rVV10 single point with band energies, 3 runs: from 6 s (6 atoms, 48 k-points, bands at 1 k-point) to 93 s (18 atoms, 20 k-points, bands at 26 k-points, cell with vacuum) on 4 vCPUs, summing to 1.8 min.", "r²SCAN+rVV10 single point with band energies, 2 runs (48 atoms, cell with vacuum): 82 s (8 k-points, bands at 14 k-points) and 1.7 min (6 k-points, bands at 17 k-points) on 16 vCPUs (AMD EPYC).", "HSE06 single point (6 atoms, 72 k-points): 11 s on 16 vCPUs (AMD EPYC).", "HSE06 single point, 3 runs (cell with vacuum): from 62 s (12 atoms, 6 k-points) to 17 min (30 atoms, 4 k-points) on 16 vCPUs (AMD EPYC), summing to 24 min.", "Together these used 11 vCPU-hours.", "These runs were for 3 cuts of its faces together."]}}